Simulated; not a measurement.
{"formula": "Mg3MnTa2N6", "space_group": "C2/m", "property": "altermagnetism and spin splitting", "method": {"name": "r²SCAN", "program": "dft", "known_error": "Its classing of a given order agreed with a second analysis for all 137 antiferromagnets in our tests, so it is as sure as the calculated order and structure."}, "notes": ["The values leave out spin–orbit coupling.", "The remaining notes are on the crystal's structure and ground state.", "r²SCAN can give a metal moments that are too large, or that the real one lacks, and can choose the wrong order."], "caution": "The crystal's structure or ground state is in some doubt; see the notes after the results.", "values": {"is_altermagnet": false, "largest_spin_moment_within_a_sphere_μB": 3.96}, "structure": {"cell": {"a": 13.575, "b": 3.082, "c": 6.204, "beta": 103.25}, "sites": [["Mg", "2a", 0, 0, 0], ["Mg", "4i", 0.3367, 0, 0.6673], ["Mn", "2c", 0, 0, 0.5], ["Ta", "4i", 0.3432, 0, 0.1752], ["N", "4i", 0.1709, 0, 0.6029], ["N", "4i", 0.1695, 0, 0.0685], ["N", "4i", 0.5078, 0, 0.7578]], "relaxed_in": "r²SCAN", "starting_structure": "a calculated one from the Alexandria database"}, "ground_state": {"method": "r²SCAN", "program": "dft", "energy_above_hull_meV_per_atom": 45, "magnetic_order": "antiferromagnetic"}, "notes_on_the_results": {"notes": ["In the calculated order, spins are opposed in all of the Mn–Mn pairs at 3.08 Å. The real crystal's pattern can be another.", "It isn't an altermagnet, since a translation takes one spin's atoms to the other's, which makes the two spins' bands the same at every k-point. None of the orders that were searched is one.", "The remaining notes are on the crystal's structure and ground state.", "In its magnetic order, a distortion shifts atoms by up to 0.03 Å, which is averaged out in the structure that is given.", "The ground state's bands, in r²SCAN, touch or overlap only slightly, and that functional can close a real gap."]}}